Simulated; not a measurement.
{"formula": "RbTlB2Cl8", "space_group": "P-3", "property": "electric field gradients and quadrupole couplings", "method": {"name": "r²SCAN+rVV10", "program": "dft", "known_error": "In our tests on 74 crystals, 83 quadrupole couplings of various elements lay typically 10% from the measured ones, and within 25% four times in five, though small ones can be far off."}, "notes": ["The gradients are for atoms at rest. Vzz is the tensor's principal value of largest size. A coupling is the size of eQVzz/h, for the isotope's tabulated quadrupole moment Q (Stone, IAEA, INDC(NDS)-0833, 2021). A site's number counts its element's sites in the structure's order.", "Spin–orbit coupling is left out, which can move the gradients at and beside Tl. In our tests it moved some heavy elements' by next to nothing, and Bi's in Bi₂Se₃ by over half.", "We haven't compared a gradient at Tl with measurement, so the known error doesn't cover it.", "The remaining notes are on the crystal's structure and ground state.", "Without spin–orbit coupling, the gap in r²SCAN+rVV10 of a halide of Tl or Pb is typically about 10% too narrow.", "With spin–orbit coupling a gap in r²SCAN+rVV10 is usually too narrow, so it needn't be nearer the real one than the gap without."], "values": {"sites": {"Rb": {"Vzz_1e21_V_per_m2": -3.52, "asymmetry": 0.0, "isotope": "87Rb", "quadrupole_coupling_size_MHz": 11.4, "highest_NQR_line_MHz": 5.69}, "Tl": {"Vzz_1e21_V_per_m2": 1.95, "asymmetry": 0.0}, "B": {"Vzz_1e21_V_per_m2": -0.124, "asymmetry": 0.0, "isotope": "11B", "quadrupole_coupling_size_MHz": 0.122, "highest_NQR_line_MHz": 0.061}, "Cl1": {"Vzz_1e21_V_per_m2": 21.0, "asymmetry": 0.0, "Vzz_axis": "along c (towards a neighbouring B)", "isotope": "35Cl", "quadrupole_coupling_size_MHz": 41.5, "highest_NQR_line_MHz": 20.7}, "Cl2": {"Vzz_1e21_V_per_m2": 21.1, "asymmetry": 0.1, "Vzz_axis": "towards a neighbouring B", "isotope": "35Cl", "quadrupole_coupling_size_MHz": 41.7, "highest_NQR_line_MHz": 20.9}}}, "structure": {"cell": {"a": 6.048, "c": 10.085}, "sites": [["Rb", "1a", 0, 0, 0], ["Tl", "1b", 0, 0, 0.5], ["B", "2d", "1/3", "2/3", 0.2912], ["Cl", "2d", "1/3", "2/3", 0.4744], ["Cl", "6g", 0.0298, 0.3905, 0.2307]], "relaxed_in": "r²SCAN+rVV10", "starting_structure": "a calculated one from the Alexandria database"}, "ground_state": {"method": "r²SCAN+rVV10", "program": "dft", "energy_above_hull_meV_per_atom": 24, "magnetic_order": "none"}, "notes_on_the_results": {"notes": ["By Löwdin's projections, Cl1's p orbital along the axis of Vzz holds 1.48 electrons, and the two across it 1.88 each on average; Cl2's p orbital along the axis of Vzz holds 1.49 electrons, and the two across it 1.91 each on average. These counts move charge from anions to cations, so they compare only between sites with like neighbours, and to about 0.03 electron. In our tests such counts followed large changes of a gradient, but not always those of about 10%."]}, "run_times": {"this_property": ["r²SCAN+rVV10 single point with electric field gradients (12 atoms, 150 k-points): 6 s on 16 vCPUs (Intel Xeon).", "r²SCAN+rVV10 single point (12 atoms, 150 k-points): 8 s on 16 vCPUs (Intel Xeon).", "Together these used 3.7 vCPU-minutes."]}}